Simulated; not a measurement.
{"formula": "CdSbS2Cl", "space_group": "Pnma", "property": "point defect", "of": {"defect": "Fe on Sb's site"}, "method": {"name": "HSE06 supercell at one k-point, with the atoms held where r²SCAN left them after a search in PBEsol, and corrected for its size", "program": "VASP 6.6.1, with our DFT code for the band gap and the permittivities, and pydefect 0.10.1 for the correction", "known_error": "Twelve levels of V to Ni in five semiconductors, none an oxide or halide, lay 0.2 eV too near the valence band on average and up to 0.75."}, "notes": ["Charges from +3 to −3 were calculated, in a supercell of 60 atoms whose images lie 9.7 Å apart. There, at one mean-value k-point, away from Γ, VASP relaxed 37 defect structures with PBEsol, and then, with r²SCAN, the best at each charge that the defect held. A relaxation stops, often at its first step in the second functional, once it is predicted to gain under 4 meV more in the first or 8 meV in the second, and that gain is counted. One that runs out of steps may have up to 50 meV left. The size correction (after Kumagai and Oba) uses a static permittivity of 14 to 63 by axis.", "Where Fe has a partly filled d or f shell, its levels are less sure, since its structures and spins come from semilocal functionals, and a hybrid too can misplace such a shell.", "Only the nearest neighbours are listed, so longer bonds may be left out.", "The remaining notes are on the crystal's structure and ground state.", "The gap in r²SCAN is typically 20 to 30% too narrow, by our tests."], "caution": "Some of these results are doubtful; see the notes after them.", "structure": {"cell": {"a": 9.689, "b": 3.923, "c": 12.589}, "sites": [["Cd", "4c", -0.0029, 0.25, 0.2321], ["Sb", "4c", 0.316, 0.25, 0.9654], ["S", "4c", 0.0516, 0.25, 0.6104], ["S", "4c", 0.2392, 0.25, 0.3324], ["Cl", "4c", 0.431, 0.25, 0.6084]], "relaxed_in": "r²SCAN", "starting_structure": "a measured one from the Crystallography Open Database"}, "values": {"host_band_gap_eV": 2.41, "stable_charges": [0, -1], "transition_levels": [{"charges": "0/-1", "above_valence_band_eV": 0.83, "below_conduction_band_eV": 1.58}]}, "ground_state": {"method": "r²SCAN", "program": "our DFT code", "energy_above_hull_meV_per_atom": 0, "magnetic_order": "none"}, "notes_on_the_results": {"notes": ["VASP then ran HSE06 on six of the defect's structures and on the perfect cell, with the atoms held. Those are the states that were stable in r²SCAN or might become so, with any other spin that lay lowest in PBEsol but that neither of the two could hold, and the hybrid hasn't tested any other charge. The valence-band top is the perfect cell's highest level, moved by r²SCAN's step from its k-point to the true top, and the gap of 2.4 eV is HSE06's by our DFT code. These values leave out spin–orbit coupling, which narrows the ground state's gap by 0.06 eV.", "As the Fermi level rises through the gap, the defect's charge goes from 0 to −1. (0/−1) lies 0.83 eV above the valence-band top and 1.58 eV below the conduction-band bottom. No positive state was found to be stable in the gap (though the crossing (+1/0) lies only 0.21 eV inside the valence band).", "Counting from the valence-band top, the study from r²SCAN's energies, in the same gap, has (+2/+1) at 0.19 eV; (+1/0) at 0.22 eV; (0/−1) at 1.27 eV.", "At a charge of −1, with four unpaired electrons and 95% of the atoms' spin on one Fe, it has 5 S at 2.32 to 2.65 Å, where Sb had 5 S at 2.47 to 2.97 Å, and lies 0.5 Å off the site. At a charge of 0, with five unpaired electrons and 86% of the atoms' spin on one Fe, it has 5 S at 2.23 to 2.52 Å, where Sb had 5 S at 2.47 to 2.97 Å, and lies 0.7 Å off the site.", "In HSE06 some of the charge is in a band at a charge of +3 and −2, so those are left out.", "At a charge of +2, HSE06 leaves a force of 0.9 eV/Å, net of any in the perfect cell, on an atom of a localised state that misses being stable by 0.38 eV, so that state might gain up to some tenths of an eV by relaxing.", "HSE06 often makes so wide a gap too narrow, by a few tenths of an eV or, in the widest, by over 2 eV, so levels may lie further from one edge or both than is given, and one just inside the true gap may be missed."]}, "run_times": {"this_property": ["Our DFT code, r²SCAN single point, 2 runs (20 atoms): 15 s (20 k-points) and 27 s (84 k-points) on 4 vCPUs (AMD EPYC).", "Our DFT code, HSE06 single point with band energies (20 atoms, 24 k-points, bands at 3 k-points): 2.1 min on 32 vCPUs (AMD EPYC).", "Our DFT code, r²SCAN single point with band energies (20 atoms, 48 k-points, bands at 4 k-points): 20 s on 4 vCPUs (AMD EPYC).", "Our DFT code, r²SCAN DFPT Γ-point phonons, permittivity and Born charges with their ground state (20 atoms, 40 k-points, further k-points of its own for the field's response): 2.2 min on 16 vCPUs (AMD EPYC).", "pydefect, finite-size charge corrections, 44 runs: 2 to 5 s each on 4 vCPUs, summing to 2.1 min.", "Its runs, timed or not, include those on the perfect crystal, and the semilocal search for the defect's structures."]}}